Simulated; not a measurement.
{"formula": "NiGe", "space_group": "P4/nmm", "property": "electric field gradients and quadrupole couplings", "method": {"name": "r²SCAN", "program": "our DFT code", "known_error": "In our tests on 74 crystals, 83 quadrupole couplings of various elements lay typically 10% from the measured ones, and within 25% four times in five, though small ones can be far off."}, "notes": ["The gradients are for atoms at rest. Vzz is the tensor's principal value of largest size. A coupling is the size of eQVzz/h, for the isotope's tabulated quadrupole moment Q (Stone, IAEA, INDC(NDS)-0833, 2021).", "The gradient at Ni is less sure than the known error says. In our repeats of gradients over 0.3 × 10²¹ V/m² that passed our other checks, our DFT code's and VASP's sizes differed by over a quarter at 17 of 48 sites of Ni and 12 of 44 of Ir, against 4% of all others."], "caution": "Some of these results are doubtful; see the notes after them.", "structure": {"origin_choice": 2, "cell": {"a": 3.297, "c": 4.77}, "sites": [["Ni", "2c", 0.25, 0.25, 0.1575], ["Ge", "2c", 0.25, 0.25, 0.6667]], "relaxed_in": "r²SCAN", "starting_structure": "a calculated one from the Alexandria database"}, "values": {"sites": {"Ni": {"Vzz_1e21_V_per_m2": -1.09, "asymmetry": 0.0, "isotope": "61Ni", "quadrupole_coupling_size_MHz": 4.26, "highest_NQR_line_MHz": 2.13}, "Ge": {"Vzz_1e21_V_per_m2": -9.51, "asymmetry": 0.0, "Vzz_axis": "along c (towards a neighbouring Ni)", "isotope": "73Ge", "quadrupole_coupling_size_MHz": 45.1, "highest_NQR_line_MHz": 7.51}}}, "ground_state": {"method": "r²SCAN", "program": "our DFT code", "energy_above_hull_meV_per_atom": 122, "magnetic_order": "none"}, "notes_on_the_results": {"notes": ["By Löwdin's projections, Ge's p orbital along the axis of Vzz holds 1.09 electrons, and the two across it 0.91 each on average. These counts move charge from anions to cations, so they compare only between sites with like neighbours, and to about 0.03 electron. In our tests an imbalance of under 0.2 electron followed the gradient poorly.", "At Ni, a coarser mesh of k-points may change the gradient by up to a quarter, or by 0.04 × 10²¹ V/m² where it is small.", "The remaining notes are on the crystal's structure and ground state.", "The crystal lies 122 meV per atom above another structure of this formula, a measured one (COD 9008935) in space group Pnma."]}, "run_times": {"this_property": ["Our DFT code, r²SCAN single point with electric field gradients (4 atoms, 18,496 k-points): 18 s on 16 vCPUs (AMD EPYC).", "Our DFT code, r²SCAN single point with electric field gradients (4 atoms, 7,436 k-points): 27 s on 4 vCPUs (AMD EPYC).", "Our DFT code, r²SCAN single point (4 atoms, 3,920 k-points): 25 s on 4 vCPUs (AMD EPYC).", "Together these used 8.3 vCPU-minutes."]}}